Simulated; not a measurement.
{"formula": "MgCd4S5", "space_group": "I-4", "property": "point defect", "of": {"defect": "F on S's site", "site": ["S", "8g", 0.0966, 0.8053, 0.7585]}, "method": {"name": "HSE06 supercell at one k-point, with the atoms held where r²SCAN+rVV10 left them after a search in PBEsol, and corrected for its size", "program": "VASP 6.6.1, with our DFT code for the band gap and the permittivities, and pydefect 0.10.1 for the correction"}, "notes": ["Only the nearest neighbours are listed, so longer bonds may be left out.", "The remaining notes are on the crystal's structure and ground state.", "The gap in r²SCAN+rVV10 is typically 20 to 30% too narrow, by our tests."], "caution": "Some of these results are doubtful; see the notes after them.", "values": {"host_band_gap_eV": 2.58, "stable_charges": null, "transition_levels": [{"charges": "+1/-1", "above_valence_band_eV": null, "below_conduction_band_eV": null}]}, "structure": {"cell": {"a": 9.181, "c": 5.81}, "sites": [["Mg", "2a", 0, 0, 0], ["Cd", "8g", 0.1005, 0.2981, 0.5008], ["S", "2c", 0, 0.5, 0.25], ["S", "8g", 0.0966, 0.8053, 0.7585]], "relaxed_in": "r²SCAN+rVV10", "starting_structure": "a calculated one, made by putting other elements into a structure from the Materials Project or the Crystallography Open Database and relaxing it with the learned potential PET-OMat"}, "ground_state": {"method": "r²SCAN+rVV10", "program": "our DFT code", "energy_above_hull_meV_per_atom": 14, "magnetic_order": "none"}, "notes_on_the_results": {"notes": ["Charges from +1 to −1 were calculated, in a supercell of 50 atoms whose images lie 10.9 Å apart. There, at one mean-value k-point, away from Γ, VASP relaxed 14 defect structures with PBEsol, and then, with r²SCAN+rVV10, the best at each charge that the defect held. A relaxation stops, often at its first step in the second functional, once it is predicted to gain under 4 meV more in the first or 8 meV in the second, and that gain is counted. One that runs out of steps may have up to 50 meV left. The size correction (after Kumagai and Oba) uses a static permittivity of 8.2. Of two sites it is on the one that is lowest at a charge of +1, by 0.40 eV in PBEsol. Its other charges were started only there, and on another site its levels may differ.", "VASP then ran HSE06 on four of the defect's structures and on the perfect cell, with the atoms held. Those are the states that were stable in r²SCAN or might become so, and the hybrid hasn't tested any other charge. The valence-band top is the perfect cell's highest level, moved by r²SCAN's step from its k-point to the true top, and the gap of 2.6 eV is HSE06's by our DFT code.", "As the Fermi level rises through the gap, the defect's charge seems to go from +1 to −1. (+1/−1) isn't settled: at a charge of 0, the study in r²SCAN, with self-interaction taken out, traps its electron, and the hybrid binds it less than that study does, and by under 0.6 eV if at all, on a structure from that study. Whatever that state's energy, the charges +1 and −1 cross 2.36 eV above the valence-band top and 0.23 eV below the conduction-band bottom, so the donor level is at least that deep. The charge of −1 may not be stable at all, since the state at a charge of 0 may lie lower.", "Counting from the valence-band top, the study from r²SCAN+rVV10's energies, in the same gap, has (+1/−1) at 2.16 eV.", "At a charge of +1, it has 1 Mg at 1.92 Å and 2 Cd at 2.48 to 2.54 Å, where S had 1 Mg at 2.44 Å and 3 Cd at 2.54 Å (of which 1 Cd is now 3.30 Å away), and lies 0.4 Å off the site. At a charge of −1, it has 1 Mg at 1.84 Å and 2 Cd at 2.44 to 2.48 Å, where S had 1 Mg at 2.44 Å and 3 Cd at 2.54 Å (of which 1 Cd is now 3.05 Å away), and lies 1.1 Å off the site.", "These further numbers aren't settled. A state at a charge of 0 isn't counted, since a carrier is bound less than in r²SCAN with its self-interaction taken out. If it is counted, then by HSE06's own states, at +1, 0 and −1, (+1/0) lies 0.01 eV inside the conduction band.", "HSE06 often makes so wide a gap too narrow, by a few tenths of an eV or, in the widest, by over 2 eV, so levels may lie further from one edge or both than is given, and one just inside the true gap may be missed."], "on_the_method": {"known_error": "Twenty donors' levels were 0.13 eV from measured ones on average, but the eight deeper than 0.1 eV were 0.3 off and the worst 1.2."}}, "run_times": {"this_property": ["Our DFT code, r²SCAN single point, 2 runs (10 atoms): 8 s (45 k-points) and 16 s (160 k-points) on 4 vCPUs (AMD EPYC).", "Our DFT code, r²SCAN single point with band energies, 2 runs (10 atoms, 45 k-points): 8 s (bands at 3 k-points) and 15 s (bands at 42 k-points) on 4 vCPUs (AMD EPYC).", "Our DFT code, HSE06 single point (10 atoms, 45 k-points): 36 s on 16 vCPUs (AMD EPYC).", "Our DFT code, r²SCAN single point with band energies (10 atoms, 5×5×5 k-mesh, bands at 4 k-points): 12 s on 4 vCPUs (AMD EPYC).", "Our DFT code, r²SCAN DFPT Γ-point phonons, permittivity and Born charges with their ground state (10 atoms, 81 k-points, further k-points of its own for the field's response): 50 s on 16 vCPUs (AMD EPYC).", "pydefect, finite-size charge corrections, 17 runs: 2 to 5 s each on 4 vCPUs, summing to 42 s.", "Its runs, timed or not, include those on the perfect crystal, and the semilocal search for the defect's structures."]}}